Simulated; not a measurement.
{"formula": "Bi3GaSe6", "space_group": "Cmc2_1", "property": "band gap", "method": {"name": "HSE06, without phonons or spin–orbit coupling, but for the values that name the coupling", "program": "dft", "known_error": "In our tests on 56 compounds of Tl, Pb or Bi, HSE06 without spin–orbit coupling missed the measured gap by 0.5 eV on average, and was usually too wide."}, "notes": ["The change that spin–orbit coupling makes to the gap is from HSE06 made self-consistent with it.", "HSE06's band edges weren't searched for again with the coupling, so its gap with that may really be narrower.", "In our tests on 16 gaps under 4 eV, HSE06 with the coupling was 0.2 eV narrower than measured on average, and it can be 1 eV narrower in an ionic crystal.", "Coordinates of k are in the reciprocal axes of the conventional cell."], "caution": "The crystal's structure or ground state is in some doubt; see the notes after the results.", "values": {"band_gap_eV": 1.42, "gap_type": "indirect", "valence_top_at": "zone-boundary point k = (0, 1, 0)", "conduction_bottom_at": "zone-boundary point k = (0, 0, 0.5)", "least_direct_gap_eV": 1.65, "least_direct_gap_at": "zone-boundary point k = (0, 1, 0)", "band_gap_with_spin_orbit_eV": 1.09, "least_direct_gap_with_spin_orbit_eV": 1.18}, "structure": {"cell": {"a": 11.461, "b": 14.16, "c": 6.835}, "sites": [["Bi", "4a", 0, 0.0991, 0], ["Bi", "8b", 0.1847, 0.3983, 0.0985], ["Ga", "4a", 0, 0.3018, 0.6355], ["Se", "4a", 0, 0.279, 0.2915], ["Se", "4a", 0, 0.457, 0.7812], ["Se", "8b", 0.1624, 0.0324, 0.3011], ["Se", "8b", 0.1654, 0.2338, 0.8074]], "relaxed_in": "r²SCAN+rVV10", "starting_structure": "a calculated one from the Alexandria database"}, "ground_state": {"method": "r²SCAN+rVV10", "program": "dft", "energy_above_hull_meV_per_atom": 62, "band_gap_eV": 1.12, "band_gap_with_spin_orbit_eV": 0.86, "magnetic_order": "none"}, "notes_on_the_results": {"notes": ["The remaining notes are on the crystal's structure and ground state.", "The ground state's band edges weren't searched for again with spin–orbit coupling, so its gap with that may be too wide."]}, "run_times": {"this_property": ["HSE06 single point with band energies (20 atoms, 36 k-points, bands at 5 k-points): 62 s on 32 vCPUs (Intel Xeon).", "HSE06 single point with band energies (20 atoms, 8 k-points, bands at 1 k-point): 40 s on 16 vCPUs (Intel Xeon).", "HSE06+SOC single point with band energies (20 atoms, 8 k-points, bands at 1 k-point): 3.2 min on 32 vCPUs (Intel Xeon).", "Together these used 2.4 vCPU-hours."]}}